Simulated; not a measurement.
{"material": "amorphous SiO₂/largely crystalline HfO₂ with an oxide layer of 75% Tc and 25% Ba", "family": "dipole layers between amorphous silica and largely crystalline hafnia", "design": {"dopant": "Tc", "codopant": "Ba", "share": 25}, "added_cations_1e14_per_cm2": {"Ba": 1.81, "Tc": 5.44}, "method": "Learned potentials made this structure. NEP89 quenched the two films, and PET-MAD relaxed them, and then, with every mass set to 25 u, melted the middle of the stack at 5000 K, held it at 3200 K for 4.5 ps, cooled it to 1400 K in 9 ps and then to 100 K, and relaxed it. r²SCAN at 500 eV (PAW, Γ point, dipole correction) then relaxed it for up to 12 steps, towards 0.12 eV/Å. Atoms tagged 0 stayed where the potentials put them, and those tagged 2 moved as one body. The undoped stacks' and crystalline oxides' values were calculated beforehand in the DFT code, with the same PAW files. A threshold shift is the vacuum step of a blank, which is the same stack with a layer of HfO₂, less this stack's. In trials with Tc alone, no chain of bonds joined the silica to the hafnia in 8 of 11 cells. The shift of such a cell is that of two separate faces with the oxide between them, and not of a bonded gate stack.", "check_against_measurements": "This method missed its check: for six elements, differences between mean shifts were 0.32 V off, where 0.25 was allowed and predicting no change gives 0.44. That supports a large change's direction, and not its size. The other quantities are unchecked. No measured shift was compared for Ba. No measured shift was compared for Tc.", "limits": "There is no silicon channel, gate metal or fixed charge, and the layer was put at the interface by hand. The potentials have no explicit long-range electrostatics. PET-MAD's energies favour large dipoles more than r²SCAN's do, so it probably exaggerates differences between layers. The slab's free faces can set its gap. The melt's height is fixed by an assumed volume for each oxide, which the added thickness mostly repeats.", "note": "This is one small glass. Its step scatters from glass to glass by 0.6 to 1.2 V, depending on the layer, so only the mean of many is a prediction. A state's shares are as the DFT code divides it among the atoms, and another division would give other shares.", "zero_of_the_shifts": "The blank only adds HfO₂ to HfO₂, which should shift nothing, yet its vacuum step lies 0.26 ± 0.05 V from that of the stack with no layer, for an unknown cause. So the zero of these shifts is unsure by about that much, and those from the blank were mostly more negative than the measured ones.", "r2SCAN": {"vacuum_step_hafnia_less_silica_eV": -1.529, "slab_gap_eV": 1.218, "highest_filled_state_shares": {"O": 0.94, "Si": 0.04, "Hf": 0.0, "Ba": 0.03, "Tc": 0.0}, "lowest_empty_state_shares": {"O": 0.45, "Si": 0.0, "Hf": 0.04, "Ba": 0.0, "Tc": 0.51}, "threshold_shift_V": -0.089, "largest_force_left_eV_per_angstrom": 0.091, "dopants": {"Ba": {"effective_coordination_number": 6.08, "oxygen_bond_angstrom": 2.789, "share_of_its_oxygens_on_Si": 0.38, "share_of_its_oxygens_on_Hf": 0.25}, "Tc": {"effective_coordination_number": 4.04, "oxygen_bond_angstrom": 1.731, "share_of_its_oxygens_on_Si": 0.04, "share_of_its_oxygens_on_Hf": 0.42}}, "Si_O_Si_bridges": 46, "oxygens_on_one_Si": 4, "O_O_bonds": 0}, "structure_from_the_learned_potentials": {"cell_angstrom": [10.5, 10.5, 32.0], "elements": "O O O O O O Si Si O Si Si O Si Si O O O Si O O O O O Si O Si O O O O O O Si O O Si Si Si O Si O O O O Si O O O Si O O Si Si Si O Si O O O Si O Si O O O Si O O O Si O O O Hf O Hf O O Hf O O O O O Hf Hf O O O O O O Hf O Hf O O O O Hf O O O O O O Hf Hf Hf Hf O O Hf O O O Hf Hf O O O Hf O O O Hf Hf Hf O Hf O O O Hf Hf O O Hf O O O O O Hf Ba O O O O Ba O O O O O O O O O O O Tc O O Tc Tc O O O Tc O O O Tc Tc", "tags": "0100101101011100000011111000011001011101100101010000111000100011111111112112211222121222121121121111222111121211222221222121222221211211121121111111111111111111111111111111111", "positions_angstrom": [[6.141, 8.973, 7.546], [10.173, 3.952, 11.516], [9.391, 1.949, 9.306], [10.166, 5.298, 6.5], [0.754, 7.739, 10.15], [6.963, 2.756, 8.659], [8.323, 3.194, 9.418], [3.32, 0.081, 14.71], [1.742, 6.793, 5.728], [4.961, 8.646, 10.448], [8.683, 5.002, 7.106], [9.109, 0.357, 11.388], [8.804, 3.554, 12.228], [0.488, 9.13, 14.17], [5.403, 3.307, 6.701], [3.148, 7.397, 7.905], [1.824, 9.548, 8.229], [3.17, 6.574, 6.5], [3.683, 3.306, 8.679], [4.172, 9.455, 9.295], [4.654, 9.416, 11.831], [2.041, 5.54, 18.2], [8.9, 7.388, 11.484], [3.367, 3.56, 10.261], [6.604, 8.493, 10.376], [0.199, 6.823, 6.25], [8.494, 9.266, 6.822], [4.538, 7.1, 5.772], [6.724, 8.22, 5.251], [8.115, 3.773, 15.971], [3.198, 1.426, 13.76], [7.877, 6.436, 6.885], [0.592, 8.653, 8.816], [1.996, 4.443, 10.41], [10.077, 9.801, 9.299], [9.048, 0.41, 9.771], [0.049, 7.456, 11.589], [5.71, 9.463, 13.091], [7.638, 0.006, 9.06], [7.267, 7.484, 11.491], [4.656, 9.667, 14.385], [3.407, 5.007, 6.752], [8.854, 4.558, 8.68], [3.182, 2.222, 11.174], [5.357, 8.448, 6.189], [8.212, 4.703, 13.249], [4.016, 9.436, 6.531], [9.941, 10.443, 13.98], [8.147, 7.855, 6.04], [7.968, 3.675, 6.421], [6.979, 1.038, 6.713], [7.304, 10.127, 7.534], [2.334, 2.117, 12.574], [5.298, 5.738, 10.198], [6.743, 0.143, 13.206], [4.506, 4.257, 7.667], [0.11, 7.644, 7.652], [5.345, 5.358, 8.581], [6.578, 8.001, 12.904], [3.329, 9.028, 7.98], [9.567, 7.525, 5.272], [6.842, 2.643, 7.049], [7.833, 3.334, 10.968], [4.956, 7.927, 17.7], [4.429, 7.096, 10.414], [9.924, 0.9, 12.67], [4.58, 4.455, 10.882], [0.225, 8.146, 15.365], [6.716, 6.009, 10.974], [1.133, 4.596, 11.775], [0.448, 8.596, 12.631], [0.481, 4.056, 16.446], [10.352, 3.61, 26.747], [1.754, 1.331, 22.667], [7.072, 9.188, 16.409], [10.351, 10.301, 25.222], [5.101, 9.182, 24.934], [6.883, 5.426, 23.107], [3.282, 9.306, 21.136], [5.1, 6.46, 24.735], [5.102, 3.931, 24.925], [6.849, 3.611, 26.745], [10.413, 7.858, 22.915], [8.601, 9.186, 24.929], [5.21, 1.554, 22.677], [6.851, 5.049, 25.215], [10.353, 6.417, 26.687], [10.349, 1.167, 26.699], [6.818, 2.622, 22.885], [1.6, 9.181, 24.93], [8.605, 8.38, 21.223], [1.545, 0.112, 21.161], [1.6, 7.708, 26.319], [3.426, 0.031, 22.959], [5.074, 6.676, 22.589], [8.602, 3.936, 24.933], [6.841, 0.032, 23.122], [3.261, 10.005, 19.191], [6.787, 7.873, 22.884], [6.805, 9.303, 21.432], [5.108, 1.21, 24.738], [8.601, 6.463, 24.733], [3.348, 8.857, 26.749], [3.335, 7.805, 22.748], [5.368, 0.439, 20.987], [9.294, 3.16, 21.866], [8.408, 1.529, 22.692], [1.601, 2.462, 26.324], [8.492, 6.679, 22.627], [5.1, 7.71, 26.322], [7.47, 3.44, 19.655], [10.439, 3.713, 19.493], [10.353, 5.047, 25.216], [3.351, 6.414, 26.691], [1.605, 6.458, 24.733], [10.349, 8.858, 26.746], [3.351, 10.295, 25.221], [10.458, 9.232, 21.464], [6.85, 6.417, 26.69], [6.851, 8.859, 26.748], [8.602, 1.215, 24.738], [3.174, 3.869, 21.179], [1.603, 3.929, 24.929], [9.912, 10.377, 16.628], [3.352, 3.608, 26.746], [3.352, 5.047, 25.216], [8.6, 7.713, 26.317], [5.102, 2.463, 26.32], [3.353, 1.166, 26.69], [6.595, 1.518, 19.655], [1.597, 1.208, 24.741], [5.387, 1.435, 18.135], [7.057, 6.007, 20.546], [6.851, 10.301, 25.223], [3.402, 1.255, 18.218], [10.279, 0.283, 22.98], [3.488, 2.556, 22.676], [8.601, 2.463, 26.324], [3.29, 5.282, 23.071], [1.244, 3.075, 21.845], [6.855, 1.168, 26.698], [0.942, 1.385, 18.281], [0.954, 1.288, 12.293], [1.634, 6.652, 22.62], [2.224, 8.098, 16.932], [1.88, 3.673, 12.912], [6.801, 9.617, 19.192], [8.065, 0.618, 20.948], [1.564, 5.295, 20.998], [7.431, 1.01, 15.286], [8.495, 1.389, 18.369], [3.051, 3.104, 16.993], [2.02, 9.677, 14.389], [10.106, 9.661, 19.294], [7.556, 7.12, 18.127], [3.284, 0.367, 16.308], [1.586, 8.096, 20.967], [5.891, 3.559, 14.488], [2.996, 2.626, 19.671], [5.089, 8.246, 21.036], [5.361, 3.015, 20.675], [2.06, 4.533, 16.801], [0.777, 6.112, 12.161], [10.381, 5.302, 23.103], [9.985, 0.496, 18.191], [10.4, 4.291, 21.056], [6.695, 6.062, 15.357], [2.637, 5.577, 15.576], [9.068, 2.241, 13.163], [6.186, 4.661, 19.942], [4.677, 5.335, 20.979], [5.622, 4.998, 18.407], [9.404, 5.73, 20.885], [7.207, 4.577, 14.79], [6.569, 8.446, 17.858]]}, "structure_after_r2SCAN": {"cell_angstrom": [10.5, 10.5, 32.0], "elements": "O O O O O O Si Si O Si Si O Si Si O O O Si O O O O O Si O Si O O O O O O Si O O Si Si Si O Si O O O O Si O O O Si O O Si Si Si O Si O O O Si O Si O O O Si O O O Si O O O Hf O Hf O O Hf O O O O O Hf Hf O O O O O O Hf O Hf O O O O Hf O O O O O O Hf Hf Hf Hf O O Hf O O O Hf Hf O O O Hf O O O Hf Hf Hf O Hf O O O Hf Hf O O Hf O O O O O Hf Ba O O O O Ba O O O O O O O O O O O Tc O O Tc Tc O O O Tc O O O Tc Tc", "tags": "0100101101011100000011111000011001011101100101010000111000100011111111112112211222121222121121121111222111121211222221222121222221211211121121111111111111111111111111111111111", "positions_angstrom": [[6.141, 8.973, 7.546], [10.174, 3.968, 11.52], [9.391, 1.949, 9.306], [10.166, 5.298, 6.5], [0.784, 7.716, 10.122], [6.963, 2.756, 8.659], [8.323, 3.192, 9.413], [3.336, 0.011, 14.55], [1.742, 6.793, 5.728], [5.002, 8.638, 10.41], [8.683, 5.002, 7.106], [9.082, 0.363, 11.379], [8.806, 3.56, 12.218], [0.492, 9.111, 14.083], [5.403, 3.307, 6.701], [3.148, 7.397, 7.905], [1.824, 9.548, 8.229], [3.17, 6.574, 6.5], [3.683, 3.306, 8.679], [4.172, 9.455, 9.295], [4.764, 9.462, 11.769], [2.036, 5.364, 17.769], [8.919, 7.3, 11.389], [3.354, 3.56, 10.246], [6.636, 8.436, 10.287], [0.199, 6.823, 6.25], [8.494, 9.266, 6.822], [4.538, 7.1, 5.772], [6.724, 8.22, 5.251], [8.02, 4.017, 15.984], [3.211, 1.387, 13.661], [7.877, 6.436, 6.885], [0.592, 8.653, 8.816], [1.983, 4.442, 10.389], [10.077, 9.801, 9.299], [9.047, 0.411, 9.765], [0.054, 7.417, 11.538], [5.796, 9.463, 13.044], [7.638, 0.006, 9.06], [7.297, 7.445, 11.418], [4.679, 9.605, 14.288], [3.407, 5.007, 6.752], [8.854, 4.558, 8.68], [3.162, 2.202, 11.114], [5.357, 8.448, 6.189], [8.196, 4.723, 13.223], [4.016, 9.436, 6.531], [9.971, 10.443, 13.944], [8.147, 7.855, 6.04], [7.968, 3.675, 6.421], [6.979, 1.038, 6.713], [7.304, 10.127, 7.534], [2.322, 2.097, 12.509], [5.285, 5.728, 10.196], [6.8, 0.158, 13.226], [4.506, 4.257, 7.667], [0.11, 7.644, 7.652], [5.345, 5.358, 8.581], [6.654, 8.012, 12.827], [3.329, 9.028, 7.98], [9.567, 7.525, 5.272], [6.842, 2.643, 7.049], [7.836, 3.329, 10.963], [5.134, 7.742, 17.434], [4.438, 7.1, 10.424], [9.908, 0.907, 12.65], [4.552, 4.459, 10.886], [0.282, 8.112, 15.276], [6.708, 5.972, 10.96], [1.143, 4.593, 11.763], [0.37, 8.597, 12.552], [0.742, 3.825, 15.83], [10.498, 3.512, 26.426], [1.902, 1.255, 22.352], [7.114, 9.155, 16.074], [10.496, 10.202, 24.9], [5.246, 9.084, 24.613], [7.033, 5.34, 22.745], [3.412, 9.207, 20.856], [5.246, 6.362, 24.414], [5.247, 3.832, 24.604], [6.994, 3.513, 26.423], [10.564, 7.769, 22.627], [8.746, 9.087, 24.608], [5.354, 1.465, 22.371], [6.996, 4.951, 24.894], [10.499, 6.318, 26.366], [10.494, 1.069, 26.377], [6.974, 2.525, 22.552], [1.745, 9.082, 24.609], [8.76, 8.3, 20.941], [1.692, 0.02, 20.865], [1.745, 7.61, 25.997], [3.583, -0.056, 22.647], [5.221, 6.597, 22.266], [8.747, 3.837, 24.611], [6.99, -0.061, 22.795], [3.412, 9.892, 18.919], [6.923, 7.793, 22.56], [6.946, 9.211, 21.09], [5.254, 1.111, 24.416], [8.746, 6.364, 24.411], [3.493, 8.758, 26.428], [3.474, 7.709, 22.457], [5.537, 0.386, 20.658], [9.416, 3.049, 21.497], [8.548, 1.42, 22.377], [1.746, 2.363, 26.002], [8.639, 6.609, 22.325], [5.246, 7.611, 26.0], [7.566, 3.473, 19.284], [10.61, 3.664, 19.183], [10.498, 4.949, 24.894], [3.497, 6.315, 26.369], [1.751, 6.359, 24.411], [10.494, 8.759, 26.424], [3.496, 10.196, 24.899], [10.608, 9.141, 21.177], [6.996, 6.319, 26.368], [6.997, 8.76, 26.426], [8.747, 1.117, 24.416], [3.294, 3.789, 20.882], [1.748, 3.83, 24.607], [10.002, 10.287, 16.427], [3.498, 3.51, 26.424], [3.497, 4.948, 24.894], [8.745, 7.614, 25.996], [5.248, 2.365, 25.998], [3.499, 1.068, 26.369], [6.743, 1.522, 19.38], [1.742, 1.11, 24.419], [5.562, 1.323, 17.848], [7.096, 6.065, 20.08], [6.996, 10.202, 24.901], [3.552, 1.147, 17.986], [10.42, 0.201, 22.664], [3.632, 2.464, 22.356], [8.747, 2.364, 26.003], [3.431, 5.18, 22.75], [1.368, 2.995, 21.553], [7.001, 1.07, 26.376], [1.076, 1.319, 18.002], [0.929, 1.299, 12.241], [1.774, 6.551, 22.306], [2.398, 7.954, 16.693], [1.9, 3.653, 12.876], [6.994, 9.399, 18.867], [8.187, 0.55, 20.613], [1.688, 5.214, 20.671], [7.396, 1.124, 15.301], [8.608, 1.37, 18.089], [3.276, 3.006, 16.7], [2.053, 9.606, 14.198], [10.227, 9.619, 19.055], [7.794, 6.99, 17.611], [3.279, 0.267, 16.145], [1.725, 7.993, 20.67], [5.894, 3.53, 14.407], [3.121, 2.516, 19.405], [5.218, 8.171, 20.743], [5.496, 2.995, 20.359], [2.244, 4.376, 16.373], [0.81, 6.111, 12.159], [10.528, 5.202, 22.767], [10.105, 0.455, 17.954], [10.511, 4.226, 20.75], [6.48, 6.153, 15.109], [2.933, 5.46, 15.242], [9.066, 2.252, 13.159], [6.266, 4.662, 19.577], [4.762, 5.3, 20.615], [5.622, 4.892, 18.051], [9.483, 5.643, 20.572], [7.115, 4.659, 14.71], [6.744, 8.291, 17.494]]}, "run_times": ["melt and quench of 2 cells with the learned potential PET-MAD, 64 runs (175 atoms): 2,248 to 10,662 s each on 4 vCPUs (AMD EPYC, Intel Xeon).", "r²SCAN relaxation, 127 runs (175 atoms): 218 to 2,602 s each on 16 vCPUs (AMD EPYC, Intel Xeon).", "HSE06 single point, 2 runs (175 atoms): 895 to 1,028 s each on 16 vCPUs (AMD EPYC)."]}